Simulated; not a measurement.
{"formula": "ZnInAlSe4", "space_group": "I-4", "property": "second-order optical susceptibility", "method": {"name": "r²SCAN perturbation theory to third order, for the electrons at low frequency with the ions held, on the structure from r²SCAN+rVV10", "program": "The DFT code, with our own scripts for the figures over directions", "known_error": "In our tests on 17 crystals with gaps over 1.5 eV in r²SCAN, a main entry was typically 15% from the one measured with infrared light and at worst 3 times it, in NaNO₂, and small entries were far rougher."}, "notes": ["The response has local fields but no excitons, and keeps r²SCAN's own gap, which is about 2.0 eV on its k-mesh, though a mesh can miss the band edges.", "d is half of χ⁽²⁾, in Voigt's notation with x, y and z along a, b and c. Symmetry, and Kleinman's at low frequency, gives the entries that aren't listed, and all change sign in the inverted crystal.", "A powder's d is Kurtz and Perry's root mean square over orientations, which ignores phase matching. The largest d is a size, without its sign.", "The remaining notes are on the crystal's structure and ground state.", "The gap in r²SCAN+rVV10 is typically 20 to 30% too narrow, by our tests."], "structure": {"cell": {"a": 5.711, "c": 10.931}, "sites": [["Zn", "2a", 0, 0, 0], ["In", "2b", 0, 0, 0.5], ["Al", "2c", 0, 0.5, 0.25], ["Se", "8g", 0.2337, 0.2449, 0.8614]], "relaxed_in": "r²SCAN+rVV10", "starting_structure": "a calculated one, made by putting other elements into a structure from the Materials Project or the Crystallography Open Database and relaxing it with the learned potential PET-OMat"}, "values": {"powder_d_pm_per_V": 21.2, "largest_d_with_pump_and_harmonic_polarised_alike_pm_per_V": 29.0, "light_polarised_for_that_d": "at θ = 55° from z and φ = −42° from x", "d_pm_per_V": {"d14": -25.0, "d31": 2.56}, "refractive_indices_for_light_polarised": {"across c": 2.498, "along c": 2.493}, "miller_ratio_pm_per_V": 0.148}, "ground_state": {"method": "r²SCAN+rVV10", "program": "dft", "energy_above_hull_meV_per_atom": 0, "magnetic_order": "none"}, "notes_on_the_results": {"notes": ["Miller's ratio is the powder's d over the cube of the mean linear susceptibility. The run bounds its own numerical error at 0.01 pm/V in an entry of d."]}, "run_times": {"this_property": ["r²SCAN DFPT Raman tensors and χ⁽²⁾ with their ground state (7 atoms, 4×4×4 k-mesh, 7×7×7 k-mesh for the density and further k-points of its own for the field's response): 2.8 min on 16 vCPUs (AMD EPYC)."]}}